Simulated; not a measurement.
{"formula": "C15H16N2OS", "space_group": "P2_1", "property": "refractive index and optical absorption", "method": {"name": "r²SCAN+rVV10 by independent particles, moved to HSE06's gap, without excitons, local fields, phonons or spin–orbit coupling", "program": "dft", "known_error": "In our tests on three crystals of molecules or rare-gas atoms the refractive index was 6 to 9% too high, partly because their relaxed cells are denser than the measured ones."}, "notes": ["Local fields, which are strong in a molecule or a molecular ion, would lower the index most along its bonds, and can halve the birefringence, though they hardly changed a carbonate's.", "The onsets rest on HSE06's gap, which is too narrow in such crystals, and leave out excitons, which lower a real edge and so take back much of that error, or reverse it. In our two tests, that gap lay 0.3 and 0.4 eV above the measured edge of absorption.", "Coordinates of k are in the reciprocal axes of the conventional cell.", "The remaining notes are on the crystal's structure and ground state.", "In a crystal of molecules, the gap in r²SCAN+rVV10 was typically 35 to 45% narrower than by G₀W₀ in our tests."], "structure": {"cell": {"a": 5.2, "b": 10.934, "c": 11.374, "beta": 89.85}, "sites": [["C", "2a", 0.024, 0, 0.3827], ["C", "2a", 0.0612, 0.0729, 0.1496], ["C", "2a", 0.1358, 0.4936, 0.8171], ["C", "2a", 0.117, 0.6908, 0.1893], ["C", "2a", 0.1552, 0.4594, 0.6991], ["C", "2a", 0.1608, 0.8944, 0.7688], ["C", "2a", 0.2242, 0.0764, 0.3479], ["C", "2a", 0.2396, 0.1141, 0.2315], ["C", "2a", 0.1983, 0.8061, 0.6642], ["C", "2a", 0.3176, 0.4402, 0.9064], ["C", "2a", 0.3341, 0.6338, 0.2545], ["C", "2a", 0.379, 0.6841, 0.375], ["C", "2a", 0.4145, 0.8925, 0.6278], ["C", "2a", 0.4716, 0.4803, 0.0965], ["C", "2a", 0.4805, 0.5414, 0.2129], ["H", "2a", -0.0309, 0.9316, 0.7829], ["H", "2a", -0.0034, 0.4722, 0.5263], ["H", "2a", 0.0647, 0.64, 0.1109], ["H", "2a", 0.0765, 0.101, 0.0585], ["H", "2a", 0.0349, 0.803, 0.6044], ["H", "2a", -0.0487, 0.6999, 0.2482], ["H", "2a", 0.168, 0.7842, 0.1632], ["H", "2a", 0.2576, 0.3454, 0.9257], ["H", "2a", 0.2592, 0.7134, 0.6851], ["H", "2a", 0.3355, 0.7818, 0.3769], ["H", "2a", 0.3104, 0.4002, 0.6703], ["H", "2a", 0.3655, 0.1071, 0.4113], ["H", "2a", 0.2516, 0.64, 0.4391], ["H", "2a", 0.3928, 0.1742, 0.2023], ["H", "2a", 0.4238, 0.1699, 0.5956], ["H", "2a", 0.5118, 0.4334, 0.8684], ["O", "2a", 0.4069, 0.3922, 0.4396], ["N", "2a", 0.3212, 0.5098, 0.0139], ["N", "2a", 0.3445, 0.979, 0.7136], ["S", "2a", 0.3049, 0.8542, 0.9099]], "relaxed_in": "r²SCAN+rVV10", "starting_structure": "a measured one from the Crystallography Open Database"}, "values": {"refractive_index_at_long_wavelengths": 1.79, "electronic_permittivity": 3.19, "refractive_index_at_589_nm": 1.83, "refractive_index_at_589_nm_by_polarisation": {"along b": 1.79, "at 19° from a": 1.8, "at 19° from c": 1.9}, "birefringence_at_long_wavelengths": 0.101, "birefringence_at_589_nm": 0.106, "abbe_number": 23, "onset_of_direct_absorption_at_1_per_μm_eV": 4.25, "onset_above_band_gap_eV": 0.01, "onset_of_direct_absorption_at_10_per_μm_eV": 4.3, "direct_absorption_at_589_nm_per_μm": 0, "efficiency_of_an_ideal_solar_cell_0.5_μm_thick_by_direct_absorption_percent": 0.0}, "ground_state": {"method": "r²SCAN+rVV10", "program": "dft", "energy_above_hull_meV_per_atom": 216, "magnetic_order": "none"}, "notes_on_the_results": {"notes": ["Every transition is moved up by 0.87 eV, which makes the least direct gap 4.25 eV, as in HSE06. That is also its band gap.", "The transition across r²SCAN+rVV10's least direct gap, at the zone-boundary point k = (0.5, 0, 0), is weak: its Kane energy 2|p|²/m is 0.35 eV, as a mean over polarisations. The first transition at that point whose mean Kane energy is 1 eV or more lies 1.34 eV higher. But absorption is strong just above that gap, so the transition across the least direct gap doesn't describe the edge.", "The polarisations' onsets lie close together: their spread, from where one reaches 1 per μm to where all do, is 0.05 eV.", "Up to 11 eV, the mean ε₂, smoothed by 0.1 eV, has peaks of 2.2 at 4.4 eV, 1.9 at 4.9 eV, 4.7 at 6.1 eV and 1.7 at 7.4 eV.", "The remaining notes are on the crystal's structure and ground state.", "Its volume ends 10% smaller than in the measured structure from which it began. The calculation leaves out thermal and zero-point expansion."]}, "run_times": {"this_property": ["HSE06 single point with band energies (70 atoms, 8 k-points, bands at 5 k-points): 73 s on 32 vCPUs (Intel Xeon).", "r²SCAN+rVV10 single point with independent-particle optics (70 atoms, 36 k-points, 18-point k-mesh for the optics, 260 bands, k·p interpolation between the k-points): 44 s on 16 vCPUs (AMD EPYC).", "r²SCAN+rVV10 single point with independent-particle optics (70 atoms, 36 k-points, 1 k-point for the optics, 96 empty bands): 53 s on 16 vCPUs (Intel Xeon).", "Together these used 65 vCPU-minutes."]}}